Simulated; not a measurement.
{"formula": "MgAl2O4", "space_group": "Cmcm", "property": "Bader charges", "method": {"name": "r²SCAN, with Bader's analysis of the density", "program": "our DFT code", "known_error": "In our tests on over 100 crystals, our DFT code's and VASP's mean charges of an element differed by 0.01 e in the median, and by about 0.3 e at most, in perchlorates, where our DFT code's match a calculation with all the electrons."}, "notes": ["A Bader charge is not an oxidation state: in a salt it's usually smaller, and in an alloy it also counts how the atoms share the space.", "Our own script averages the atoms' charges, and gives any maximum of the density on a bond between two like atoms of a non-metal or metalloid to those atoms.", "The remaining notes are on the crystal's structure and ground state.", "The gap in r²SCAN is typically 20 to 30% too narrow, by our tests."], "values": {"mean_charges_e": {"Mg": 1.77, "Al": 2.59, "O": -1.73}, "mean_basin_volumes_Å3": {"Mg": 4.6, "Al": 3.1, "O": 12.2}}, "structure": {"cell": {"a": 2.775, "b": 9.17, "c": 9.372}, "sites": [["Mg", "4c", 0, 0.1112, 0.25], ["Al", "8f", 0, 0.3656, 0.0731], ["O", "4a", 0, 0, 0], ["O", "4c", 0, 0.4518, 0.25], ["O", "8f", 0, 0.2698, 0.6101]], "relaxed_in": "r²SCAN", "starting_structure": "a calculated one from the Open Quantum Materials Database"}, "ground_state": {"method": "r²SCAN", "program": "our DFT code", "energy_above_hull_meV_per_atom": 96, "magnetic_order": "none"}, "notes_on_the_results": {"notes": ["The remaining notes are on the crystal's structure and ground state.", "The crystal lies 96 meV per atom above another structure of this formula, a measured one (COD 9005807) in space group Fd-3m."]}, "run_times": {"this_property": ["Our DFT code, r²SCAN single point with Bader charges (14 atoms, 324 k-points): 7 s on 4 vCPUs (AMD EPYC)."]}}